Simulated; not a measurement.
{"property": "how strain changes a hop's barrier", "host": "zinc-blende AlAs", "formula": "AlAs", "defect": "an interstitial Mo", "symbol": "Mo_i", "method": "Plane-wave PAW DFT, in a supercell of 256 sites with one k-point away from Γ, Gaussian smearing of 0.01 eV and no symmetry, at 0 K and without vibrations, dispersion or spin–orbit coupling. The starts are the lowest form and the highest saddle of the lowest path for long-range travel that a search with elastic bands had found in r²SCAN, without strain and with an older build. r²SCAN relaxed the atoms to 0.005 eV/Å without strain, and to 0.01 at each strain of the series. The saddle, to twice those forces, came from a minimum-mode search that tested its curvature and order once but not its ends, and was mostly followed by relaxations across that mode and our own Newton steps along it. HSE06 and PBEsol each moved the atoms again, without strain. Each method has its own lattice and elastic constants, and its cutoff's middle is 450 eV in r²SCAN, 390 eV in HSE06 and 390 eV in PBEsol. Each relaxed cell was searched for lower electronic states, with an open shell's net spin held. A strained one starts from the unstrained structure and magnetic order, so another form may come lower under strain. Dipoles come from the stress less the perfect supercell's, averaged over the defect's own symmetry.", "known_error": "This kind missed its check against measurements. The main methods missed five measured migration volumes, all small, by 93% of their mean size on average. Only one was in a host with a gap, germanium, where r²SCAN has the right sign but over twice the size. No saddle's anisotropy was checked. A migration volume can depend on the supercell's size, mostly in oxides and Ge. In r²SCAN a larger supercell changed 13 of 77 migration volumes by over 10% and 0.5 Å³, with a median of 19% among those. Ten of them were among the 32 in oxides, and two among the five in Ge.", "definitions": "Strain and stress are positive in tension. The conventional cell's a lies along x and its b in the plane of x and y, and tensors are listed as xx, yy, zz, yz, xz and xy. The elastic dipole is minus the formation energy's slope in the strain, with the atoms' chemical potentials fixed. The relaxation volume is that energy's slope in the pressure, where 1 Å³ is 6.24 meV/GPa. It's the crystal's change of volume at a fixed number of sites. An atom's listed neighbours are only its nearest, and may leave out bonds that are over about a tenth longer. The barrier is the saddle's energy over the lowest form's, which needn't lie beside it, and leaves out the defect's formation. The migration dipole is the saddle's less the mean over the lowest form's orientations, and a positive migration volume means that pressure raises the barrier. Under biaxial strain the crystal is a film on the named plane with a free face, and under uniaxial stress a bar along the named direction with free sides, both by linear elasticity. Slopes are for the printed orientation under each equivalent plane or direction. The series takes at each sign the one that lowers the energy most, as if the defect could turn, and does so for the form and the saddle separately, so it gives the easiest copy of this hop, which needn't be enough for long-range travel. The barrier's slopes hold only while a strain splits the lowest form's orientations by less than kT.", "notes": ["By the search, a change of spin on the way could lower the barrier.", "This charge needn't be the stable one at a given Fermi level.", "In r²SCAN the program doubted the state or energy of the saddle (changed_orbitals).", "In r²SCAN the search for lower electronic states lowered the saddle by 0.19 eV, and the values are for that lower state.", "The series has no value for the saddle at any strain, since its run didn't start in the same electronic state."], "host_crystal": {"space_group": "F-43m", "a_b_c_Å": {"r²SCAN": [5.679, 5.679, 5.679], "HSE06": [5.683, 5.683, 5.683], "PBEsol": [5.674, 5.674, 5.674]}, "volume_per_atom_Å3": {"r²SCAN": 22.89, "HSE06": 22.94, "PBEsol": 22.84}, "bulk_modulus_GPa": {"r²SCAN": 76, "HSE06": 76, "PBEsol": 72}, "elastic_constants_in_r²SCAN_GPa": {"C11": 116, "C12": 55, "C44": 58}, "band_gap_eV": {"r²SCAN": 1.81, "HSE06": 2.09, "PBEsol": 1.34}, "gap_under_pressure_meV_per_GPa": {"r²SCAN": -19.6, "HSE06": -21.4, "PBEsol": -23.3}}, "lowest_form": {"charge": 0, "net_spin_μB": 0, "structure_in_r²SCAN": {"point_group_within_0.04_Å": "-43m", "in_words": "One Mo lies between the sites, with 4 Al at 2.55 Å and 6 As at 2.84 Å.", "nearest_atoms_Å": ["Mo 0.00 0.00 0.00", "Al 1.47 -1.47 1.47", "Al -1.47 1.47 1.47", "Al -1.47 -1.47 -1.47", "Al 1.47 1.47 -1.47", "As -2.84 0.00 0.00", "As 0.00 -2.84 0.00", "As 2.84 0.00 0.00", "As 0.00 2.84 0.00", "As 0.00 0.00 2.84", "As 0.00 0.00 -2.84"]}, "Bader_charges_and_volumes_in_r²SCAN": "Mo -0.44 e and 20.9 Å³; the perfect host's Al +2.11 e and 7.2 Å³; the perfect host's As -2.11 e and 38.6 Å³", "elastic_dipole_eV": {"r²SCAN": [1.7, 1.7, 1.7, 0.0, 0.0, 0.0], "HSE06": [1.2, 1.2, 1.2, 0.0, 0.0, 0.0], "PBEsol": [0.6, 0.6, 0.6, 0.0, 0.0, 0.0]}, "relaxation_volume_Å3": {"r²SCAN": 3.7, "HSE06": 2.5, "PBEsol": 1.2}}, "saddle": {"charge": 0, "net_spin_μB": 2, "structure_in_r²SCAN": {"point_group_within_0.04_Å": "m", "in_words": "One Mo lies between the sites, with 1 As at 2.45 Å, 3 Al at 2.51 to 2.65 Å and 2 As at 2.67 Å. The host's other largest moves are Al by 0.31 Å and Al by 0.31 Å. The largest moments, in μB, are 1.85 on Mo and -0.15 on As.", "nearest_atoms_Å": ["Mo 0.00 0.00 0.00", "As -0.52 -2.34 0.52", "Al -2.12 -0.69 -1.16", "Al 1.16 -0.69 2.12", "Al 0.99 2.25 -0.99", "As -0.49 0.79 -2.50", "As 2.50 0.79 0.49"]}, "Bader_charges_and_volumes_in_r²SCAN": "Mo -0.43 e and 23.2 Å³", "elastic_dipole_eV": {"r²SCAN": [9.4, 10.3, 9.4, -1.2, 2.3, 1.2], "HSE06": [9.0, 9.9, 9.0, -1.2, 2.3, 1.2], "PBEsol": [8.0, 8.6, 8.0, -1.3, 2.0, 1.3]}, "relaxation_volume_Å3": {"r²SCAN": 20.5, "HSE06": 19.7, "PBEsol": 18.2}}, "hop": {"largest_moves_between_its_ends": "Mo by (-1.0, 1.8, 1.0) Å", "barrier_eV": {"r²SCAN": 2.67, "HSE06": 2.64, "PBEsol": 2.81}, "migration_dipole_eV": {"r²SCAN": [7.7, 8.6, 7.7, -1.2, 2.3, 1.2], "HSE06": [7.8, 8.7, 7.8, -1.2, 2.3, 1.2], "PBEsol": [7.4, 8.1, 7.4, -1.3, 2.0, 1.3]}, "migration_volume_Å3": {"r²SCAN": 16.9, "HSE06": 17.2, "PBEsol": 17.0}, "slopes_of_the_barrier": {"meV_per_%_of_biaxial_strain": {"(0 0 1), (1 0 0)": {"r²SCAN": -90, "HSE06": -91, "PBEsol": -80}, "(0 1 0)": {"r²SCAN": -72, "HSE06": -74, "PBEsol": -67}}, "meV_per_%_of_strain_under_uniaxial_stress": {"[1 1 0], [0 1 -1]": {"r²SCAN": -57, "HSE06": -57, "PBEsol": -52}, "[1 -1 0], [0 1 1]": {"r²SCAN": -32, "HSE06": -32, "PBEsol": -26}, "[1 0 -1]": {"r²SCAN": -12, "HSE06": -13, "PBEsol": -13}, "[1 0 1]": {"r²SCAN": -58, "HSE06": -59, "PBEsol": -53}}}, "classical_rates_with_an_assumed_prefactor_of_1e13_per_s": {"at_400_°C": {"log10_of_hops_per_s": {"r²SCAN": -7.0, "HSE06": -6.8, "PBEsol": -8.0}, "factor_at_1_GPa_of_pressure": {"r²SCAN": 0.16, "HSE06": 0.16, "PBEsol": 0.16}, "range_of_the_methods_in_decades": 1.2}}}, "agreement_of_the_methods": "Each of the defect's volumes and slopes has 3 methods. Of the 9 that aren't close to zero, they agree on every sign, and their range is a median 10% of the largest size.", "series_in_r²SCAN": {"hydrostatic_pressure": {"volume_change_%": [-1.5, 0.0, 1.5], "pressure_GPa": [1.17, 0.0, -1.1], "lowest_form": {"change_in_formation_energy_meV": [28, 0, -24], "mean_distance_from_Mo_to_its_4_nearest_Al_Å": [2.547, 2.553, 2.56]}, "saddle": {"change_in_formation_energy_meV": [null, 0, null], "mean_distance_from_Mo_to_its_3_nearest_As_Å": [null, 2.594, null]}, "barrier_eV": [null, 2.674, null]}, "biaxial_strain_on_(0 0 1)_unless_another_is_named": {"strain_%": [-2.0, -1.0, 0.0, 1.0, 2.0], "stress_GPa": [-2.55, -1.23, 0.0, 1.15, 2.24], "volume_change_per_unit_strain": 1.05, "lowest_form": {"change_in_formation_energy_meV": [52, 22, 0, -15, -22], "mean_distance_from_Mo_to_its_4_nearest_Al_Å": [2.545, 2.549, 2.553, 2.558, 2.563]}, "saddle": {"change_in_formation_energy_meV": [null, null, 0, null, null], "mean_distance_from_Mo_to_its_3_nearest_As_Å": [null, null, 2.594, null, null]}, "barrier_eV": [null, null, 2.674, null, null]}, "uniaxial_stress_along_[1 1 0]_unless_another_is_named": {"strain_%": [-1.0, 0.0, 1.0], "stress_GPa": [-1.2, 0.0, 1.15], "volume_change_per_unit_strain": 0.52, "lowest_form": {"change_in_formation_energy_meV": [9, 0, -9], "mean_distance_from_Mo_to_its_4_nearest_Al_Å": [2.551, 2.553, 2.556]}, "saddle": {"change_in_formation_energy_meV": [null, 0, null], "mean_distance_from_Mo_to_its_3_nearest_As_Å": [null, 2.594, null]}, "barrier_eV": [null, 2.674, null]}}, "run_times": ["r²SCAN relaxation and search for lower states of the perfect supercell, in the DFT code (256 atoms): 180 s on 32 vCPUs (AMD EPYC).", "r²SCAN relaxation and search for lower states, in the DFT code (257 atoms): 563 s on 32 vCPUs (Intel Xeon 6975P-C).", "r²SCAN relaxations and searches for lower states under strain of the perfect supercell, in the DFT code, 6 runs (256 atoms): 357 to 1,077 s each on 32 vCPUs (AMD EPYC, AMD EPYC 9755).", "r²SCAN relaxations and searches for lower states under strain, in the DFT code (257 atoms): 5,247 s on 32 vCPUs (AMD EPYC 9755).", "r²SCAN saddle search and search for lower states, in the DFT code (257 atoms): 12,304 s on 32 vCPUs (AMD EPYC 9755).", "r²SCAN saddle searches and searches for lower states under strain, in the DFT code (257 atoms): 15,340 s on 32 vCPUs (Intel Xeon 6975P-C).", "HSE06 relaxation and search for lower states of the perfect supercell, in the DFT code (256 atoms): 62 s on one H200.", "HSE06 relaxation and search for lower states, in the DFT code (257 atoms): 75 s on one H100.", "HSE06 saddle search and search for lower states, in the DFT code (257 atoms): 106 s on one H100.", "PBEsol relaxation and search for lower states of the perfect supercell, in the DFT code (256 atoms): 256 s on 16 vCPUs (AMD EPYC).", "PBEsol relaxation and search for lower states, in the DFT code (257 atoms): 429 s on 16 vCPUs (AMD EPYC 9755).", "PBEsol saddle search and search for lower states, in the DFT code (257 atoms): 7,466 s on 16 vCPUs (AMD EPYC 9755)."]}